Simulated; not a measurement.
{"reaction": "Rh(EtCp)(chd) → Rh(chd) + EtCp", "what": "Loss of EtCp from (1,3-cyclohexadiene)(ethylcyclopentadienyl)rhodium as a radical, in the gas", "ligands": {"EtCp": "ethylcyclopentadienyl", "chd": "1,3-cyclohexadiene"}, "about": "Each species is calculated as one uncharged molecule in vacuum, in its lowest form found, whatever its form in a real solid, liquid or vapour. Molecules are chosen to fill series, and some have never been made.", "series": ["Loss of X from Rh(chd)X as a radical, in the gas"], "method": {"program": "The DFT code, in Gaussian basis sets, with all electrons and scalar relativity (X2C).", "structures": "Shapes, conformers and spins were searched with the learned potential OrbMol-v2. The lowest few of each spin were then relaxed in PBE0-D3(BJ), which also gave the harmonic vibrations. That used x2c-TZVPPall on C and H, and the energies' basis on other atoms.", "energies": "Single points on those structures, each with a search for lower electronic states, in x2c-TZVPPall (quadruple zeta from K on) with added diffuse functions, and with no counterpoise correction. Open shells are unrestricted, and so is a singlet where that lowers it. Each species has the spin that is lowest in ωB97M-V, which is the main method. ωB97M(2) is a double hybrid. Its second-order term can fail badly for a partly filled d shell, above all in the first row.", "CCSD(T)": "On restricted Hartree–Fock orbitals, in x2c-TZVPPall, plus MP2's change on going to x2c-QZVPPall with added diffuse functions. Hf to Hg instead have cc-pwCVTZ-PP and cc-pwCVQZ-PP, with core potentials. The valence is correlated, with any shells just under it, and the rest is frozen. It isn't extrapolated to a complete basis.", "thermal_terms": "An ideal gas at 1 bar, of rigid rotors with PBE0-D3(BJ)'s unscaled harmonic vibrations. The entropy of modes under about 100 cm⁻¹ is damped by Grimme's formula. Only one conformer counts, so entropies and free energies of floppy molecules are rough. All the methods share these terms, and the spin–orbit shift.", "charges_and_bond_orders": "Intrinsic charges and spin populations come from the DFT code's own form of intrinsic atomic orbitals, and bond orders are Wiberg–Mayer indices in similar orbitals.", "spin_orbit_coupling": "Its shift is that of self-consistent two-component PBE0, in a triple-zeta basis with spin–orbit core potentials on heavy atoms. A light degenerate radical has its first-order lowering instead, and a free F, Cl or Br atom has its hydride's shift plus that lowering (an atom's from the DFT code's built-in PBE atom)."}, "check_against_measurements": "This reaction counts as unchecked, as the check had too few cases like it. On 30 measured transition metals' bond enthalpies (nearly all to F, Cl or methyl, and none of them to Zr or Hf), ωB97M-V is off by a mean of 18 kJ/mol (4.8%), and passes the marks that were set beforehand.", "check_of_the_search": "Of 139 random reactions that were searched again, with 2.5 times the effort and other random starts, 0 of 263 species and 2 of 32 saddles came out over 4 kJ/mol lower. The largest fall in a barrier was 41 kJ/mol (13%). The reaction enthalpies moved by a mean of 0.1 kJ/mol (0.04%). That leaves out 1 whose repeat hadn't ended.", "doubts": ["Some of these results are doubtful; see the notes after them."], "products_less_reactants": {"enthalpy_at_298_K_kJ_per_mol": {"ωB97M-V": 432.2, "PBE0-D3(BJ)": 434.3, "r²SCAN-D4": 438.0, "ωB97M(2)": 489.3, "CCSD(T)": 474.5}, "agreement": "The 5 values agree on its sign. They span 57 kJ/mol, or 13% of ωB97M-V's.", "its_parts_kJ_per_mol": {"ωB97M-V electronic energy": 447.2, "spin–orbit shift": -0.5, "PBE0-D3(BJ) zero-point energy": -18.2, "heating to 298 K": 3.6}, "PBE0-D3(BJ)_entropy_at_298_K_J_per_mol_K": 224, "ωB97M-V_Gibbs_energy_at_1_bar_kJ_per_mol": {"298 K": 365, "500 K": 319, "700 K": 273}, "D3(BJ)_dispersion's_part_of_PBE0's_value_kJ_per_mol": 25.0}, "the_broken_bond_in_PBE0-D3(BJ)": {"ligand": "EtCp", "binds": "by 5 of its 5 possible donor atoms", "distances_Å": {"Rh–C": [2.192, 2.196, 2.208, 2.253, 2.269]}, "sum_of_those_bonds'_orders": 1.15, "ligand's_intrinsic_charge_e": -0.36, "ligand's_Bader_charge_e": -0.24, "electronic_energy_to_part_the_unrelaxed_fragments_kJ_per_mol": 486, "their_relaxation_afterwards_kJ_per_mol": {"the rest": -18, "the ligand": -17}}, "ceilings_on_the_rate": {"method": "A rough ceiling, as no path was searched: the equilibrium constant, times the rate at which the two products would rejoin if every collision of hard spheres 5 Å across did so, and at most kT/h. A barrier to rejoining, a change of spin or the need to line up makes the real rate lower, perhaps by powers of ten. It's the forward rate alone, in the high-pressure limit, so a small molecule at a reactor's pressure can be far slower, and a surface far faster. The rates aren't checked against measurements, and an error of 10 kJ/mol changes one 8-fold at 300 °C. The methods share their entropies, whose error can be tenfold too, and isn't in the spread.", "200 °C": {"log10_of_the_rate_per_s": {"ωB97M-V": -26.2, "PBE0-D3(BJ)": -26.5, "r²SCAN-D4": -26.9, "ωB97M(2)": -32.5, "CCSD(T)": -30.9}, "spread_across_methods_in_powers_of_ten": 6.3, "in_ωB97M-V": {"set_by": "the products' parting", "ΔH_kJ_per_mol": 432, "log10_of_the_prefactor_of_exp(−ΔH/RT)_per_s": 21.4}}, "300 °C": {"log10_of_the_rate_per_s": {"ωB97M-V": -17.9, "PBE0-D3(BJ)": -18.1, "r²SCAN-D4": -18.4, "ωB97M(2)": -23.1, "CCSD(T)": -21.8}, "spread_across_methods_in_powers_of_ten": 5.2, "in_ωB97M-V": {"set_by": "the products' parting", "ΔH_kJ_per_mol": 431, "log10_of_the_prefactor_of_exp(−ΔH/RT)_per_s": 21.4}}, "400 °C": {"log10_of_the_rate_per_s": {"ωB97M-V": -12.1, "PBE0-D3(BJ)": -12.2, "r²SCAN-D4": -12.5, "ωB97M(2)": -16.5, "CCSD(T)": -15.4}, "spread_across_methods_in_powers_of_ten": 4.4, "in_ωB97M-V": {"set_by": "the products' parting", "ΔH_kJ_per_mol": 430, "log10_of_the_prefactor_of_exp(−ΔH/RT)_per_s": 21.3}}}, "species": [{"species": "Rh(EtCp)(chd)", "name": "(1,3-cyclohexadiene)(ethylcyclopentadienyl)rhodium", "formula": "C13H17Rh", "spin": "singlet", "spins_tried": ["singlet", "triplet"], "starts_relaxed": {"by the learned potential": 58, "by DFT, until clearly higher": 5}, "in_PBE0-D3(BJ)": {"bonds_to_the_centre": [{"ligand": "EtCp", "count": 1, "binds": "by 5 of its 5 possible donor atoms", "distances_Å": {"Rh–C": [2.192, 2.196, 2.208, 2.253, 2.269]}, "sum_of_those_bonds'_orders": 1.15, "ligand's_intrinsic_charge_e": -0.36}, {"ligand": "chd", "count": 1, "binds": "by 4 of its 4 possible donor atoms", "distances_Å": {"Rh–C": [2.088, 2.09, 2.12, 2.126]}, "sum_of_those_bonds'_orders": 1.83, "ligand's_intrinsic_charge_e": -0.32}], "angles_degrees": {"EtCp–Rh–chd": [176]}, "centre's_charge_e": {"intrinsic": 0.69, "Bader": 0.47}, "dipole_moment_D": 0.51, "highest_filled_level_eV": -5.54, "orbital_gap_eV": 5.3, "zero_point_energy_kJ_per_mol": 698.4, "entropy_at_298_K_J_per_mol_K": 473, "strongest_harmonic_infrared_bands_[cm⁻¹,km/mol]": [[820, 41], [3025, 158], [3091, 31], [3128, 56], [3146, 40]], "atoms_Å": "Rh 0.000 0.000 0.000; C 0.907 -1.200 1.594; C 0.631 0.106 2.113; C -0.264 0.406 3.272; C -0.862 1.802 3.255; C 1.454 1.030 1.405; C 2.188 0.319 0.429; C 1.846 -1.060 0.542; H 0.475 -2.122 1.949; H 0.307 0.267 4.197; H -1.062 -0.340 3.295; H -0.087 2.569 3.308; H -1.430 1.969 2.338; H -1.529 1.950 4.105; H 1.486 2.095 1.566; H 2.888 0.741 -0.276; H 2.243 -1.861 -0.062; C -2.665 -1.242 -0.645; C -1.744 -1.689 -1.780; C -0.572 -0.746 -1.906; C -0.755 0.665 -1.832; C -1.611 1.080 -0.773; C -2.120 0.003 0.011; H -3.681 -1.052 -1.013; H -2.754 -2.028 0.108; H -1.368 -2.697 -1.594; H -2.286 -1.735 -2.733; H 0.231 -1.091 -2.552; H -0.200 1.377 -2.429; H -1.745 2.125 -0.525; H -2.600 0.277 0.947"}}, {"species": "Rh(chd)", "name": "(1,3-cyclohexadiene)rhodium", "formula": "C6H8Rh", "spin": "doublet", "⟨S²⟩_in_ωB97M-V": 0.755, "spins_tried": ["doublet", "quartet"], "starts_relaxed": {"by the learned potential": 46, "by DFT, until clearly higher": 4}, "in_PBE0-D3(BJ)": {"bonds_to_the_centre": [{"ligand": "chd", "count": 1, "binds": "by 4 of its 4 possible donor atoms", "distances_Å": {"Rh–C": [2.072, 2.079, 2.203, 2.205]}, "sum_of_those_bonds'_orders": 1.9, "ligand's_intrinsic_charge_e": -0.29}], "centre's_charge_e": {"intrinsic": 0.29, "Bader": 0.18}, "centre's_intrinsic_spin_population": 0.74, "dipole_moment_D": 0.77, "highest_filled_level_eV": -4.25, "orbital_gap_eV": 2.66, "zero_point_energy_kJ_per_mol": 323.4, "entropy_at_298_K_J_per_mol_K": 352, "strongest_harmonic_infrared_bands_[cm⁻¹,km/mol]": [[531, 41], [774, 55], [3003, 23], [3021, 85], [3080, 32]], "atoms_Å": "Rh 0.000 0.000 0.000; C 2.684 0.021 -1.193; C 1.985 1.259 -1.789; C 0.889 1.800 -0.906; C 0.988 1.754 0.490; C 1.677 0.617 1.064; C 2.171 -0.345 0.176; H 3.765 0.197 -1.134; H 2.563 -0.839 -1.857; H 2.721 2.053 -1.966; H 1.568 1.022 -2.771; H 0.268 2.577 -1.341; H 0.483 2.468 1.130; H 1.688 0.470 2.138; H 2.562 -1.265 0.599"}}, {"species": "EtCp", "name": "ethylcyclopentadienyl radical", "formula": "C7H9", "smiles": "CCC1=CC=C[CH]1", "spin": "doublet", "⟨S²⟩_in_ωB97M-V": 0.765}], "notes_on_the_results": {"doubts": ["ωB97M-V's reaction energy is 42 kJ/mol below CCSD(T)'s 489 (both electronic), so the main value is unsure.", "The reaction energy by ωB97M(2) lies 51 kJ/mol outside the range of ωB97M-V, PBE0-D3(BJ) and r²SCAN-D4. Either side may be wrong, as where one determinant describes a species badly.", "In PBE0-D3(BJ), Rh(chd) keeps 1 stray imaginary mode, of up to 51i cm⁻¹, which pushing the atoms that way didn't remove."]}, "run_times": ["search over shapes, conformers and spins, with the learned potential OrbMol-v2, 3 runs (15 to 31 atoms): 31 to 490 s each on 4 vCPUs (AMD EPYC).", "PBE0-D3(BJ) relaxations and vibrations, in the DFT code (31 atoms): 662 s on 16 vCPUs (AMD EPYC).", "single points in four functionals, with PBE0's charges and bond orders, in the DFT code (31 atoms): 234 s on 16 vCPUs (AMD EPYC).", "PBE0-D3(BJ) relaxations and vibrations, in the DFT code, 2 runs (15 to 16 atoms): 40 to 590 s each on 8 vCPUs (AMD EPYC).", "single points in four functionals, with PBE0's charges and bond orders, in the DFT code, 2 runs (15 to 16 atoms): 56 to 250 s each on 8 vCPUs (AMD EPYC).", "PBE0 single points without and with spin–orbit coupling, in the DFT code (31 atoms): 25 s on 16 vCPUs (AMD EPYC).", "CCSD(T) in a triple-zeta basis, and MP2 in a quadruple-zeta one, in the DFT code (31 atoms): 112 s on one H100.", "PBE0 single points without and with spin–orbit coupling, in the DFT code, 2 runs (15 to 16 atoms): 65 to 97 s each on 4 vCPUs (AMD EPYC).", "CCSD(T) in a triple-zeta basis, and MP2 in a quadruple-zeta one, in the DFT code, in which at least one calculation stopped for want of memory (15 atoms): 327 s on 16 vCPUs (AMD EPYC).", "CCSD(T) in a triple-zeta basis, and MP2 in a quadruple-zeta one, in the DFT code (15 atoms): 685 s on 32 vCPUs (AMD EPYC).", "CCSD(T) in a triple-zeta basis, and MP2 in a quadruple-zeta one, in the DFT code (16 atoms): 399 s on 16 vCPUs (AMD EPYC).", "PBE0-D3(BJ) single points of the two unrelaxed fragments, in the DFT code (15 atoms): 15 s on 8 vCPUs (AMD EPYC)."]}